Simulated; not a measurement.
{"formula": "Ca5P3", "space_group": "I4/mcm", "property": "magnetic ground state among collinear orders", "method": {"name": "r²SCAN+rVV10", "program": "dft", "known_error": "On insulators without a U in our tests, it told rightly whether a magnet has a net moment or is an antiferromagnet in 124 of 135, missed measured ordered moments by 0.4 μB on average, and gave an order to 9 of 22 that really have none. Its competing phases and elements may have used any of our builds. Put on one zero, their energies agreed within 0.13 meV per atom in nine of ten, but about one magnetic run in fifty ended in another state."}, "notes": ["The moments are spins alone, and a site's is that within a sphere whose radius is about 0.4 of its atom's shortest bond.", "A label such as Ca2 counts that element's sites, in the structure's order."], "caution": "Some of these results are doubtful; see the notes after them.", "values": {"magnetic_order": "antiferromagnetic", "kind_of_order_is_decided_in_this_method": true, "net_moment_μB_per_formula_unit": 0.0, "site_moments_μB": {"Ca2": [0.04, -0.04]}, "list_of_orders": [{"order": "the ground state's order (spins opposed in 3/4 of the Ca2–Ca2 pairs at 3.60 Å and half at 4.16 Å)", "energy_meV_per_magnetic_atom": -5.4}, {"order": "spins opposed in 1/4 of the Ca2–Ca2 pairs at 3.60 Å and half at 4.16 Å", "energy_meV_per_magnetic_atom": -4.5}, {"order": "spins opposed in half of the Ca2–Ca2 pairs at 3.60 Å and none at 4.16 Å", "energy_meV_per_magnetic_atom": -3.8}, {"order": "spins opposed in half of the Ca2–Ca2 pairs at 3.60 Å and half at 4.16 Å", "energy_meV_per_magnetic_atom": -3.6}, {"order": "parallel spins", "energy_meV_per_magnetic_atom": 0}]}, "structure": {"cell": {"a": 7.776, "c": 13.055}, "sites": [["Ca", "4c", 0, 0, 0], ["Ca", "16l", 0.1546, 0.6546, 0.1379], ["P", "4a", 0, 0, 0.25], ["P", "8h", 0.3451, 0.8451, 0]], "relaxed_in": "r²SCAN+rVV10", "starting_structure": "a calculated one from the Open Quantum Materials Database"}, "ground_state": {"method": "r²SCAN+rVV10", "program": "dft", "energy_above_hull_meV_per_atom": 53}, "notes_on_the_results": {"notes": ["By their coarse meshes of k-points, the list's energies can be several meV off.", "The crystal lies 53 meV per atom above another structure of this formula, one built by analogy with a form of Ca₅As₃, in space group P6_3/mcm.", "Spins are parallel out to 3.40 Å, and opposed in 3/4 of the Ca2–Ca2 pairs at 3.60 Å and in none at 3.79 Å. Each spin is spread over several atoms or lies between them. The spin density's absolute value adds up to 0.90 μB per formula unit, and the moments within atomic spheres, without their signs, to 0.16. The state that counts as parallel spins has a net moment of 1.00 μB per formula unit.", "This is the lowest state found from 18 collinear starts. The list's distances and energies, per magnetic atom, are from rougher runs with fewer k-points, on the structure relaxed from parallel spins. With the full k-points, and relaxed only where that promised a gain, this state lies 5.1 meV per magnetic atom below parallel spins. Relaxing this order promised next to no gain, so its structure is the one to which the parallel start relaxed. Most of the moment lies outside the spheres of the atoms that count as magnetic, so these energies aren't couplings between those atoms' spins. The list leaves out the starts that lost their opposed spins, or that were compared only on other k-points, and some higher states. The atoms that count as magnetic here are 4/5 of the Ca."]}}